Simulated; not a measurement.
{"formula": "OsCl2F2", "space_group": "Cmmm", "property": "band gap and magnetic moments under pressure", "method": {"name": "r²SCAN+rVV10, from cells of slightly less and more volume with the shape and atoms relaxed, at 0 K", "program": "dft", "known_error": "In our tests of r²SCAN on nine mostly stiff crystals without moments, the gap's dE/d ln V was on average 1.0 eV from the measured one and its dE/dP 7 meV per GPa, though a soft crystal's error per GPa can be many times that, and those tests say nothing of a magnet's slopes."}, "notes": ["Its molecules, chains or layers are only weakly bound to one another, so the modulus, and any slope per GPa, is rough.", "The slopes leave out spin–orbit coupling, which can change them.", "The remaining notes are on the crystal's structure and ground state.", "Without a U, the gap in r²SCAN+rVV10 of a compound with moments on an open d shell can be several times too narrow.", "The magnetic orders were compared without spin–orbit coupling, which is strong on Os, and can change which is lowest.", "r²SCAN+rVV10 can choose the wrong magnetic order, or give one to a crystal that really has none."], "caution": "The crystal's structure or ground state is in some doubt; see the notes after the results.", "values": {"gap_slope_with_pressure_meV_per_GPa": -57.8, "gap_slope_with_log_volume_eV": 1.23, "least_direct_gap_slope_with_log_volume_eV": 1.4, "log_moment_slope_with_log_volume": 0.17, "hydrostatic_bulk_modulus_GPa": 21.3}, "structure": {"cell": {"a": 7.301, "b": 6.735, "c": 3.548}, "sites": [["Os", "2a", 0, 0, 0], ["Cl", "4j", 0, 0.2304, 0.5], ["F", "4g", 0.2583, 0, 0]], "relaxed_in": "r²SCAN+rVV10", "starting_structure": "a calculated one, made by putting other elements into a structure from the Materials Project or the Crystallography Open Database and relaxing it with the learned potential PET-OMat"}, "ground_state": {"method": "r²SCAN+rVV10", "program": "dft", "energy_above_hull_meV_per_atom": 0, "band_gap_eV": 1.43, "band_gap_with_spin_orbit_eV": 1.36, "magnetic_order": "antiferromagnetic"}, "notes_on_the_results": {"notes": ["With 2% less and more volume (steps of 0.02 in ln V), and the shape and atoms relaxed, in the same magnetic order, the pressure changes by +0.46 and −0.39 GPa, which is a bulk modulus of 21.3 GPa. Each 1% of volume changes a by 0.61%, b by 0.36% and c by 0.03%.", "The r²SCAN+rVV10 gap changes by −25 meV when squeezed and by +24 meV when stretched, so dE/d ln V is 1.23 eV and dE/dP is −57.8 meV per GPa.", "The least direct gap changes by −29 meV when squeezed and by +27 meV when stretched, so its dE/d ln V is 1.40 eV and its dE/dP is −65.7 meV per GPa.", "The integral of the spin density's size, which is 0.40 μB per atom, changes by −0.36% when squeezed and by +0.33% when stretched, so d ln m/d ln V is 0.17.", "The remaining notes are on the crystal's structure and ground state.", "The crystal's relaxation moved far from the starting structure.", "By the formula's charges, its Os has four 5d electrons, and in an octahedron spin–orbit coupling usually leaves such an ion with no moment (J = 0). So the real crystal may well have no moments on Os, and no order of them. In our tests K₂OsBr₆ and Ba₂YIrO₆ kept their moments even with the coupling, though both are really non-magnetic (Warzanowski et al., doi:10.1103/PhysRevB.108.125120, 2023; and Hammerath et al., arXiv:1707.06027, 2017)."]}, "run_times": {"this_property": ["r²SCAN+rVV10 relaxation in a fixed cell, 8 runs (10 atoms, 216 k-points, spin-polarised): from 5 s (3 steps) to 22 s (4 steps) on 16 vCPUs, summing to 1.8 min.", "r²SCAN+rVV10 single point with band energies, 3 runs (10 atoms, 216 k-points, bands at 44 k-points, spin-polarised): 6 to 11 s each on 16 vCPUs, summing to 25 s.", "Together these used 36 vCPU-minutes."]}}